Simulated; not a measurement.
{"formula": "Ca2HfH8", "space_group": "Imm2", "property": "relaxed structure and formation energy", "method": {"name": "r²SCAN", "program": "dft", "known_error": "On compounds other than oxides and halides in our tests, it missed measured formation enthalpies by 0.06 eV per atom and volumes by 1.6% on average. Its competing phases and elements may have used any of our builds. Put on one zero, their energies agreed within 0.13 meV per atom in nine of ten, but about one magnetic run in fifty ended in another state."}, "notes": ["A learned potential took the relaxation's first steps, and DFT finished it. No distortion of lower symmetry was looked for, except any that an order of spins or orbitals brings, so the crystal may be unstable against one.", "The values with spin–orbit coupling rest on a further run, with no atom moved. All the others leave it out.", "The hull is built from a list of measured and predicted phases of these elements, in the same method. Most of those were relaxed by a learned potential and then loosely by DFT, which in a few left the potential's cell as it was.", "In our tests the cohesive energies of 22 transition metals missed by 0.4 eV per atom on average, and a compound carries its elements' errors in proportion.", "The formation energy leaves out zero-point energy, which matters with so much hydrogen.", "A label such as H1 counts that element's sites, in the structure's order.", "The formation energy is relative to fcc Ca, hcp Hf and H₂ molecules.", "The gap in r²SCAN is typically 20 to 30% too narrow, by our tests."], "values": {"formation_energy_eV_per_atom": -0.561, "energy_above_hull_meV_per_atom": 0, "cohesive_energy_eV_per_atom": 3.22, "band_gap_eV": 2.8, "gap_is_direct": false, "least_direct_gap_eV": 2.95, "density_g_per_cm3": 4.27, "volume_Å3_per_atom": 9.44, "magnetic_order": "none", "formation_energy_with_spin_orbit_eV_per_atom": -0.56, "band_gap_with_spin_orbit_eV": 2.77, "least_direct_gap_with_spin_orbit_eV": 2.95, "dimensions_of_bonding": 3, "is_polar": true, "nearest_neighbours_Å": {"Hf–H": 1.89, "Ca–H": 2.23}, "neighbours": {"Ca": "12 H at 2.23 to 2.81 Å [distorted CaH₁₂ anticuboctahedron]", "Hf": "8 H (2 at 1.89 and 6 at 1.99 Å)", "H1": "1 Hf at 1.89 Å and 2 Ca at 2.23 Å", "H2": "1 Hf at 1.99 Å and 4 Ca (1 at 2.40, 2 at 2.63 and 1 at 2.81 Å)", "H3": "1 Hf at 1.99 Å and 3 Ca (1 at 2.33, 1 at 2.35 and 1 at 2.40 Å)"}, "shortest_distances_of_other_pairs_Å": {"Ca–Hf": 3.41, "Ca–Ca": 3.59, "Hf–Hf": 3.84}, "lowest_mixture_of_other_formulas": [{"formula": "CaHf2H7", "space_group": "I4mm", "share_of_atoms": 0.455, "formation_energy_eV_per_atom": -0.569, "structure_is_by_analogy": true}, {"formula": "CaH2", "space_group": "Pnma", "share_of_atoms": 0.409, "formation_energy_eV_per_atom": -0.673, "structure_is_from": "the Materials Project"}, {"formula": "H2", "share_of_atoms": 0.136}], "energy_above_that_mixture_meV_per_atom": -27}, "structure": {"cell": {"a": 5.209, "b": 10.381, "c": 3.839}, "sites": [["Ca", "4d", 0, 0.3253, 0], ["Hf", "2a", 0, 0, 0.1294], ["H", "4c", 0.2518, 0, 0.4851], ["H", "4d", 0, 0.1567, 0.4264], ["H", "8e", 0.244, 0.3663, 0.4963]], "relaxed_in": "r²SCAN", "before_relaxation": {"source": "a guess, made by putting other elements into another crystal's structure, and relaxing or resizing it with learned potentials", "space_group": "Imm2", "cell": {"a": 5.197, "b": 10.454, "c": 3.869}, "sites": [["Ca", "4d", 0, 0.324, 0], ["Hf", "2a", 0, 0, 0.1399], ["H", "4c", 0.2493, 0, 0.5011], ["H", "4d", 0, 0.1597, 0.4323], ["H", "8e", 0.2452, 0.3678, 0.5004]]}}, "notes_on_the_results": {"notes": ["Through its 12 H, Ca shares faces with 6 Ca and 3 Hf, an edge with 1 Ca, and corners with 2 Ca and 3 Hf. Through its 8 H, Hf shares faces with 6 Ca, and corners with 6 Ca.", "Learned potentials relaxed some other structures of this formula and put them higher, and DFT didn't calculate them. The nearest is in space group Immm, and is estimated to lie about 65 meV per atom higher.", "The relaxed crystal is itself among the listed phases, one built by analogy with a form of Ca₂CeH₈.", "No moments survive from a start with parallel spins.", "The band gap is indirect, from a point near k = (0.33, 1, 0) to the zone-boundary point k = (0, 1, 0). The least direct gap lies at the zone-boundary point k = (0, 1, 0). Here k is in the reciprocal axes of the conventional cell."]}, "run_times": {"relaxation_and_ground_state": ["The learned potential PET-MAD, first guess at the structure, which DFT may not use (11 atoms): 13 s on 4 vCPUs (AMD EPYC).", "r²SCAN single point, 3 runs (11 atoms): from 7 s (72 k-points) to 19 s (360 k-points) on 4 vCPUs (Intel Xeon), summing to 41 s.", "r²SCAN relaxation (11 atoms, 96 k-points, 5 steps): 14 s on 4 vCPUs (Intel Xeon).", "r²SCAN single point with band energies, 2 runs (11 atoms, 96 k-points): 10 s (bands at 33 k-points) and 18 s (bands at 109 k-points) on 4 vCPUs (Intel Xeon).", "r²SCAN+SOC single point with band energies (11 atoms, 72 k-points, bands at 11 k-points): 18 s on 4 vCPUs (Intel Xeon).", "Together these used 7.6 vCPU-minutes."]}}